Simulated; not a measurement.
{"formula": "Li2Ca2Si5O13", "space_group": "P-1", "property": "infrared spectrum", "method": {"name": "r²SCAN, from the harmonic vibrations at Γ and the Born charges", "program": "dft", "known_error": "In our tests of r²SCAN on 200 measured infrared and Raman lines of 41 crystals, half of the frequencies were within 1.6% and nine in ten within 7%, soft ones worst, but no intensity was compared with a measurement."}, "notes": ["By symmetry, the optical modes are 66Ag, seen in Raman spectra alone; and 63Au, seen in infrared spectra alone.", "Only a few kinds of bond are examined in naming a mode's motion, so it may also stretch others.", "The lines are at their harmonic, transverse frequencies. Stability away from Γ wasn't calculated. Intensities are areas, averaged over directions and for a mole of the formula as it's written. A relative one has the largest as 100, and is null where symmetry forbids the line. Only the main shares of the kinetic energy are given.", "The remaining notes are on the crystal's structure and ground state.", "The gap in r²SCAN is typically 20 to 30% too narrow, by our tests."], "values": {"infrared_active_lines": 63, "strongest_line_cm-1": 982, "its_intensity_km_per_mol": 1890, "total_intensity_km_per_mol": 15262, "highest_polar_longitudinal_frequency_cm-1": 1234, "lines": [{"frequency_cm-1": 68, "symmetry": "Ag", "relative_intensity": null, "raman_active": true, "kinetic_energy": "O 60%, Si 32%"}, {"frequency_cm-1": 82, "symmetry": "Ag", "relative_intensity": null, "raman_active": true, "kinetic_energy": "O 68%, Si 16%"}, {"frequency_cm-1": 89, "symmetry": "Au", "relative_intensity": 2, "raman_active": false, "kinetic_energy": "O 56%, Si 16%, Li 15%"}, {"frequency_cm-1": 97, "symmetry": "Ag", "relative_intensity": null, "raman_active": true, "kinetic_energy": "O 63%, Si 24%"}, {"frequency_cm-1": 108, "symmetry": "Au", "relative_intensity": 1, "raman_active": false, "kinetic_energy": "O 55%, Si 20%"}, {"frequency_cm-1": 112, "symmetry": "Ag", "relative_intensity": null, "raman_active": true, "kinetic_energy": "O 68%"}, {"frequency_cm-1": 120, "symmetry": "Au", "relative_intensity": 0, "raman_active": false, "kinetic_energy": "O 55%, Si 22%, Ca 20%"}, {"frequency_cm-1": 122, "symmetry": "Ag", "relative_intensity": null, "raman_active": true, "kinetic_energy": "O 56%, Ca 25%, Si 18%"}, {"frequency_cm-1": 125, "symmetry": "Ag", "relative_intensity": null, "raman_active": true, "kinetic_energy": "O 46%, Ca 34%, Si 15%"}, {"frequency_cm-1": 129, "symmetry": "Ag", "relative_intensity": null, "raman_active": true, "kinetic_energy": "O 59%, Si 23%"}, {"frequency_cm-1": 131, "symmetry": "Au", "relative_intensity": 1, "raman_active": false, "kinetic_energy": "O 69%, Ca 18%"}, {"frequency_cm-1": 144, "symmetry": "Ag", "relative_intensity": null, "raman_active": true, "kinetic_energy": "O 46%, Li 26%, Ca 15%"}, {"frequency_cm-1": 148, "symmetry": "Au", "relative_intensity": 5, "raman_active": false, "kinetic_energy": "O 55%, Li 24%, Si 19%"}, {"frequency_cm-1": 153, "symmetry": "Au", "relative_intensity": 6, "raman_active": false, "kinetic_energy": "O 52%, Li 21%"}, {"frequency_cm-1": 155, "symmetry": "Ag", "relative_intensity": null, "raman_active": true, "kinetic_energy": "O 50%, Ca 25%, Si 24%"}, {"frequency_cm-1": 157, "symmetry": "Au", "relative_intensity": 0, "raman_active": false, "kinetic_energy": "Ca 68%, O 25%"}, {"frequency_cm-1": 159, "symmetry": "Ag", "relative_intensity": null, "raman_active": true, "kinetic_energy": "O 77%"}, {"frequency_cm-1": 176, "symmetry": "Au", "relative_intensity": 5, "raman_active": false, "kinetic_energy": "O 43%, Ca 40%"}, {"frequency_cm-1": 177, "symmetry": "Ag", "relative_intensity": null, "raman_active": true, "kinetic_energy": "O 39%, Ca 39%"}, {"frequency_cm-1": 187, "symmetry": "Ag", "relative_intensity": null, "raman_active": true, "kinetic_energy": "O 47%, Si 19%, Li 17%"}, {"frequency_cm-1": 190, "symmetry": "Au", "relative_intensity": 5, "raman_active": false, "kinetic_energy": "O 65%, Ca 19%"}, {"frequency_cm-1": 196, "symmetry": "Ag", "relative_intensity": null, "raman_active": true, "kinetic_energy": "O 52%, Ca 22%, Si 15%"}, {"frequency_cm-1": 199, "symmetry": "Au", "relative_intensity": 5, "raman_active": false, "kinetic_energy": "O 44%, Ca 40%"}, {"frequency_cm-1": 208, "symmetry": "Au", "relative_intensity": 3, "raman_active": false, "kinetic_energy": "O 48%, Ca 36%"}, {"frequency_cm-1": 210, "symmetry": "Au", "relative_intensity": 3, "raman_active": false, "kinetic_energy": "O 61%, Ca 22%"}, {"frequency_cm-1": 211, "symmetry": "Ag", "relative_intensity": null, "raman_active": true, "kinetic_energy": "O 49%, Ca 37%"}, {"frequency_cm-1": 215, "symmetry": "Ag", "relative_intensity": null, "raman_active": true, "kinetic_energy": "Ca 60%, O 31%"}, {"frequency_cm-1": 222, "symmetry": "Ag", "relative_intensity": null, "raman_active": true, "kinetic_energy": "O 41%, Ca 35%, Si 20%"}, {"frequency_cm-1": 229, "symmetry": "Au", "relative_intensity": 9, "raman_active": false, "kinetic_energy": "O 48%, Ca 38%"}, {"frequency_cm-1": 234, "symmetry": "Ag", "relative_intensity": null, "raman_active": true, "kinetic_energy": "O 60%, Ca 20%"}, {"frequency_cm-1": 237, "symmetry": "Au", "relative_intensity": 6, "raman_active": false, "kinetic_energy": "O 83%"}, {"frequency_cm-1": 240, "symmetry": "Ag", "relative_intensity": null, "raman_active": true, "kinetic_energy": "O 51%, Ca 27%, Si 16%"}, {"frequency_cm-1": 243, "symmetry": "Au", "relative_intensity": 1, "raman_active": false, "kinetic_energy": "O 59%, Ca 31%"}, {"frequency_cm-1": 252, "symmetry": "Ag", "relative_intensity": null, "raman_active": true, "kinetic_energy": "O 53%, Ca 26%"}, {"frequency_cm-1": 255, "symmetry": "Au", "relative_intensity": 4, "raman_active": false, "kinetic_energy": "O 74%, Ca 16%"}, {"frequency_cm-1": 264, "symmetry": "Au", "relative_intensity": 4, "raman_active": false, "kinetic_energy": "O 43%, Ca 34%"}, {"frequency_cm-1": 266, "symmetry": "Ag", "relative_intensity": null, "raman_active": true, "kinetic_energy": "O 49%, Ca 31%"}, {"frequency_cm-1": 272, "symmetry": "Ag", "relative_intensity": null, "raman_active": true, "kinetic_energy": "O 53%, Ca 26%"}, {"frequency_cm-1": 279, "symmetry": "Au", "relative_intensity": 0, "raman_active": false, "kinetic_energy": "O 52%, Si 19%, Ca 19%"}, {"frequency_cm-1": 288, "symmetry": "Ag", "relative_intensity": null, "raman_active": true, "kinetic_energy": "O 60%, Ca 26%"}, {"frequency_cm-1": 293, "symmetry": "Ag", "relative_intensity": null, "raman_active": true, "kinetic_energy": "O 75%"}, {"frequency_cm-1": 295, "symmetry": "Au", "relative_intensity": 4, "raman_active": false, "kinetic_energy": "O 77%, Ca 15%"}, {"frequency_cm-1": 302, "symmetry": "Au", "relative_intensity": 5, "raman_active": false, "kinetic_energy": "O 68%, Ca 16%"}, {"frequency_cm-1": 303, "symmetry": "Ag", "relative_intensity": null, "raman_active": true, "kinetic_energy": "O 55%, Li 36%"}, {"frequency_cm-1": 309, "symmetry": "Au", "relative_intensity": 6, "raman_active": false, "kinetic_energy": "O 49%, Li 41%"}, {"frequency_cm-1": 313, "symmetry": "Au", "relative_intensity": 0, "raman_active": false, "kinetic_energy": "O 83%"}, {"frequency_cm-1": 318, "symmetry": "Ag", "relative_intensity": null, "raman_active": true, "kinetic_energy": "O 40%, Li 40%, Si 19%"}, {"frequency_cm-1": 324, "symmetry": "Au", "relative_intensity": 3, "raman_active": false, "kinetic_energy": "O 48%, Li 34%, Si 17%"}, {"frequency_cm-1": 327, "symmetry": "Ag", "relative_intensity": null, "raman_active": true, "kinetic_energy": "O 57%, Li 22%, Si 16%"}, {"frequency_cm-1": 331, "symmetry": "Au", "relative_intensity": 6, "raman_active": false, "kinetic_energy": "Li 50%, O 39%"}, {"frequency_cm-1": 334, "symmetry": "Au", "relative_intensity": 4, "raman_active": false, "kinetic_energy": "O 57%, Li 29%"}, {"frequency_cm-1": 337, "symmetry": "Ag", "relative_intensity": null, "raman_active": true, "kinetic_energy": "O 78%"}, {"frequency_cm-1": 344, "symmetry": "Ag", "relative_intensity": null, "raman_active": true, "kinetic_energy": "O 53%, Li 37%"}, {"frequency_cm-1": 362, "symmetry": "Au", "relative_intensity": 4, "raman_active": false, "kinetic_energy": "O 77%, Si 15%"}, {"frequency_cm-1": 364, "symmetry": "Ag", "relative_intensity": null, "raman_active": true, "kinetic_energy": "O 71%, Si 17%"}, {"frequency_cm-1": 366, "symmetry": "Au", "relative_intensity": 6, "raman_active": false, "kinetic_energy": "O 46%, Li 36%"}, {"frequency_cm-1": 369, "symmetry": "Ag", "relative_intensity": null, "raman_active": true, "kinetic_energy": "O 82%"}, {"frequency_cm-1": 372, "symmetry": "Au", "relative_intensity": 8, "raman_active": false, "kinetic_energy": "O 75%"}, {"frequency_cm-1": 379, "symmetry": "Ag", "relative_intensity": null, "raman_active": true, "kinetic_energy": "O 70%"}, {"frequency_cm-1": 380, "symmetry": "Au", "relative_intensity": 3, "raman_active": false, "kinetic_energy": "O 75%"}, {"frequency_cm-1": 391, "symmetry": "Ag", "relative_intensity": null, "raman_active": true, "kinetic_energy": "Li 51%, O 36%"}, {"frequency_cm-1": 399, "symmetry": "Au", "relative_intensity": 6, "raman_active": false, "kinetic_energy": "O 68%, Si 17%"}, {"frequency_cm-1": 401, "symmetry": "Ag", "relative_intensity": null, "raman_active": true, "kinetic_energy": "O 70%, Si 19%"}, {"frequency_cm-1": 404, "symmetry": "Au", "relative_intensity": 3, "raman_active": false, "kinetic_energy": "O 62%, Si 16%, Li 16%"}, {"frequency_cm-1": 410, "symmetry": "Ag", "relative_intensity": null, "raman_active": true, "kinetic_energy": "O 67%, Li 17%"}, {"frequency_cm-1": 412, "symmetry": "Au", "relative_intensity": 18, "raman_active": false, "kinetic_energy": "O 69%, Si 16%"}, {"frequency_cm-1": 420, "symmetry": "Ag", "relative_intensity": null, "raman_active": true, "kinetic_energy": "O 52%, Si 37%"}, {"frequency_cm-1": 432, "symmetry": "Ag", "relative_intensity": null, "raman_active": true, "kinetic_energy": "O 64%, Si 28%"}, {"frequency_cm-1": 434, "symmetry": "Au", "relative_intensity": 19, "raman_active": false, "kinetic_energy": "O 81%"}, {"frequency_cm-1": 437, "symmetry": "Au", "relative_intensity": 21, "raman_active": false, "kinetic_energy": "O 69%, Si 16%"}, {"frequency_cm-1": 441, "symmetry": "Ag", "relative_intensity": null, "raman_active": true, "kinetic_energy": "O 78%"}, {"frequency_cm-1": 446, "symmetry": "Au", "relative_intensity": 12, "raman_active": false, "kinetic_energy": "O 65%, Si 26%"}, {"frequency_cm-1": 448, "symmetry": "Ag", "relative_intensity": null, "raman_active": true, "kinetic_energy": "O 78%, Si 18%"}, {"frequency_cm-1": 454, "symmetry": "Au", "relative_intensity": 25, "raman_active": false, "kinetic_energy": "O 70%, Si 28%"}, {"frequency_cm-1": 456, "symmetry": "Ag", "relative_intensity": null, "raman_active": true, "kinetic_energy": "O 67%, Si 26%"}, {"frequency_cm-1": 469, "symmetry": "Ag", "relative_intensity": null, "raman_active": true, "kinetic_energy": "O 70%, Si 23%"}, {"frequency_cm-1": 474, "symmetry": "Au", "relative_intensity": 14, "raman_active": false, "kinetic_energy": "O 61%, Si 36%"}, {"frequency_cm-1": 482, "symmetry": "Ag", "relative_intensity": null, "raman_active": true, "kinetic_energy": "O 81%"}, {"frequency_cm-1": 485, "symmetry": "Au", "relative_intensity": 10, "raman_active": false, "kinetic_energy": "O 69%, Si 24%"}, {"frequency_cm-1": 493, "symmetry": "Ag", "relative_intensity": null, "raman_active": true, "kinetic_energy": "O 74%, Si 20%"}, {"frequency_cm-1": 493, "symmetry": "Au", "relative_intensity": 3, "raman_active": false, "kinetic_energy": "O 75%, Si 21%"}, {"frequency_cm-1": 506, "symmetry": "Ag", "relative_intensity": null, "raman_active": true, "kinetic_energy": "O 73%, Si 19%"}, {"frequency_cm-1": 517, "symmetry": "Au", "relative_intensity": 5, "raman_active": false, "kinetic_energy": "O 77%, Si 17%"}, {"frequency_cm-1": 525, "symmetry": "Au", "relative_intensity": 1, "raman_active": false, "kinetic_energy": "O 72%, Si 22%"}, {"frequency_cm-1": 525, "symmetry": "Ag", "relative_intensity": null, "raman_active": true, "kinetic_energy": "O 71%, Si 21%"}, {"frequency_cm-1": 553, "symmetry": "Ag", "relative_intensity": null, "raman_active": true, "kinetic_energy": "O 57%, Si 40%"}, {"frequency_cm-1": 567, "symmetry": "Au", "relative_intensity": 4, "raman_active": false, "kinetic_energy": "Li 62%, O 30%"}, {"frequency_cm-1": 584, "symmetry": "Ag", "relative_intensity": null, "raman_active": true, "kinetic_energy": "Li 57%, O 32%"}, {"frequency_cm-1": 593, "symmetry": "Au", "relative_intensity": 5, "raman_active": false, "kinetic_energy": "O 54%, Si 28%, Li 17%"}, {"frequency_cm-1": 617, "symmetry": "Ag", "relative_intensity": null, "raman_active": true, "kinetic_energy": "O 59%, Si 36%"}, {"frequency_cm-1": 620, "symmetry": "Au", "relative_intensity": 18, "raman_active": false, "kinetic_energy": "O 49%, Si 46%"}, {"frequency_cm-1": 646, "symmetry": "Au", "relative_intensity": 14, "raman_active": false, "kinetic_energy": "Li 54%, O 32%"}, {"frequency_cm-1": 648, "symmetry": "Ag", "relative_intensity": null, "raman_active": true, "kinetic_energy": "Li 64%, O 22%"}, {"frequency_cm-1": 668, "symmetry": "Ag", "relative_intensity": null, "raman_active": true, "kinetic_energy": "O 47%, Si 45%"}, {"frequency_cm-1": 677, "symmetry": "Au", "relative_intensity": 16, "raman_active": false, "kinetic_energy": "Si 52%, O 44%"}, {"frequency_cm-1": 685, "symmetry": "Au", "relative_intensity": 2, "raman_active": false, "kinetic_energy": "Si 64%, O 32%"}, {"frequency_cm-1": 699, "symmetry": "Ag", "relative_intensity": null, "raman_active": true, "kinetic_energy": "Si 67%, O 32%"}, {"frequency_cm-1": 701, "symmetry": "Au", "relative_intensity": 5, "raman_active": false, "kinetic_energy": "Si 65%, O 31%"}, {"frequency_cm-1": 759, "symmetry": "Ag", "relative_intensity": null, "raman_active": true, "kinetic_energy": "Si 66%, O 34%", "motion": "stretches Si–O"}, {"frequency_cm-1": 780, "symmetry": "Au", "relative_intensity": 14, "raman_active": false, "kinetic_energy": "Si 70%, O 29%", "motion": "stretches Si–O"}, {"frequency_cm-1": 792, "symmetry": "Au", "relative_intensity": 17, "raman_active": false, "kinetic_energy": "Si 75%, O 25%", "motion": "stretches Si–O"}, {"frequency_cm-1": 802, "symmetry": "Ag", "relative_intensity": null, "raman_active": true, "kinetic_energy": "Si 74%, O 25%", "motion": "stretches Si–O"}, {"frequency_cm-1": 829, "symmetry": "Ag", "relative_intensity": null, "raman_active": true, "kinetic_energy": "Si 68%, O 31%", "motion": "stretches Si–O"}, {"frequency_cm-1": 912, "symmetry": "Ag", "relative_intensity": null, "raman_active": true, "kinetic_energy": "O 68%, Si 32%", "motion": "stretches Si–O"}, {"frequency_cm-1": 916, "symmetry": "Au", "relative_intensity": 41, "raman_active": false, "kinetic_energy": "O 71%, Si 29%", "motion": "stretches Si–O"}, {"frequency_cm-1": 945, "symmetry": "Ag", "relative_intensity": null, "raman_active": true, "kinetic_energy": "O 78%, Si 22%", "motion": "stretches Si–O"}, {"frequency_cm-1": 946, "symmetry": "Au", "relative_intensity": 66, "raman_active": false, "kinetic_energy": "O 75%, Si 25%", "motion": "stretches Si–O"}, {"frequency_cm-1": 959, "symmetry": "Ag", "relative_intensity": null, "raman_active": true, "kinetic_energy": "O 67%, Si 33%", "motion": "stretches Si–O"}, {"frequency_cm-1": 961, "symmetry": "Au", "relative_intensity": 12, "raman_active": false, "kinetic_energy": "O 66%, Si 34%", "motion": "stretches Si–O"}, {"frequency_cm-1": 982, "symmetry": "Au", "relative_intensity": 100, "raman_active": false, "kinetic_energy": "O 62%, Si 37%", "motion": "stretches Si–O"}, {"frequency_cm-1": 986, "symmetry": "Ag", "relative_intensity": null, "raman_active": true, "kinetic_energy": "O 75%, Si 25%", "motion": "stretches Si–O"}, {"frequency_cm-1": 988, "symmetry": "Au", "relative_intensity": 45, "raman_active": false, "kinetic_energy": "O 71%, Si 29%", "motion": "stretches Si–O"}, {"frequency_cm-1": 998, "symmetry": "Ag", "relative_intensity": null, "raman_active": true, "kinetic_energy": "O 57%, Si 43%", "motion": "stretches Si–O"}, {"frequency_cm-1": 1006, "symmetry": "Ag", "relative_intensity": null, "raman_active": true, "kinetic_energy": "O 68%, Si 32%", "motion": "stretches Si–O"}, {"frequency_cm-1": 1014, "symmetry": "Au", "relative_intensity": 4, "raman_active": false, "kinetic_energy": "O 69%, Si 31%", "motion": "stretches Si–O"}, {"frequency_cm-1": 1019, "symmetry": "Ag", "relative_intensity": null, "raman_active": true, "kinetic_energy": "O 59%, Si 41%", "motion": "stretches Si–O"}, {"frequency_cm-1": 1024, "symmetry": "Au", "relative_intensity": 9, "raman_active": false, "kinetic_energy": "O 63%, Si 37%", "motion": "stretches Si–O"}, {"frequency_cm-1": 1030, "symmetry": "Ag", "relative_intensity": null, "raman_active": true, "kinetic_energy": "O 74%, Si 26%", "motion": "stretches Si–O"}, {"frequency_cm-1": 1036, "symmetry": "Au", "relative_intensity": 19, "raman_active": false, "kinetic_energy": "O 63%, Si 37%", "motion": "stretches Si–O"}, {"frequency_cm-1": 1057, "symmetry": "Au", "relative_intensity": 43, "raman_active": false, "kinetic_energy": "O 68%, Si 31%", "motion": "stretches Si–O"}, {"frequency_cm-1": 1060, "symmetry": "Ag", "relative_intensity": null, "raman_active": true, "kinetic_energy": "O 76%, Si 24%", "motion": "stretches Si–O"}, {"frequency_cm-1": 1076, "symmetry": "Au", "relative_intensity": 4, "raman_active": false, "kinetic_energy": "O 80%, Si 20%", "motion": "stretches Si–O"}, {"frequency_cm-1": 1078, "symmetry": "Ag", "relative_intensity": null, "raman_active": true, "kinetic_energy": "O 80%, Si 20%", "motion": "stretches Si–O"}, {"frequency_cm-1": 1090, "symmetry": "Ag", "relative_intensity": null, "raman_active": true, "kinetic_energy": "O 69%, Si 31%", "motion": "stretches Si–O"}, {"frequency_cm-1": 1099, "symmetry": "Au", "relative_intensity": 14, "raman_active": false, "kinetic_energy": "O 76%, Si 24%", "motion": "stretches Si–O"}, {"frequency_cm-1": 1100, "symmetry": "Ag", "relative_intensity": null, "raman_active": true, "kinetic_energy": "O 70%, Si 29%", "motion": "stretches Si–O"}, {"frequency_cm-1": 1112, "symmetry": "Au", "relative_intensity": 69, "raman_active": false, "kinetic_energy": "O 74%, Si 26%", "motion": "stretches Si–O"}, {"frequency_cm-1": 1177, "symmetry": "Ag", "relative_intensity": null, "raman_active": true, "kinetic_energy": "O 82%, Si 18%", "motion": "stretches Si–O"}, {"frequency_cm-1": 1196, "symmetry": "Au", "relative_intensity": 39, "raman_active": false, "kinetic_energy": "O 80%, Si 19%", "motion": "stretches Si–O"}]}, "structure": {"cell": {"a": 7.506, "b": 7.746, "c": 10.197, "alpha": 83.34, "beta": 68.76, "gamma": 75.87}, "sites": [["Li", "2i", 0.1641, 0.406, 0.248], ["Li", "2i", 0.1808, 0.0759, 0.3646], ["Ca", "2i", 0.0237, 0.1678, 0.105], ["Ca", "2i", 0.4504, 0.8558, 0.8925], ["Si", "2i", 0.1481, 0.2289, 0.7631], ["Si", "2i", 0.2167, 0.6909, 0.5392], ["Si", "2i", 0.2636, 0.7665, 0.2353], ["Si", "2i", 0.3162, 0.4504, 0.9087], ["Si", "2i", 0.3661, 0.2997, 0.4601], ["O", "2i", 0.0267, 0.7629, 0.6691], ["O", "2i", 0.0737, 0.6917, 0.2434], ["O", "2i", 0.1588, 0.059, 0.8682], ["O", "2i", 0.1975, 0.3958, 0.8161], ["O", "2i", 0.2194, 0.8229, 0.3979], ["O", "2i", 0.2198, 0.4961, 0.4935], ["O", "2i", 0.2534, 0.661, 0.9262], ["O", "2i", 0.2786, 0.3283, 0.0515], ["O", "2i", 0.2941, 0.1768, 0.6034], ["O", "2i", 0.2968, 0.9427, 0.1386], ["O", "2i", 0.3497, 0.2232, 0.3282], ["O", "2i", 0.413, 0.6847, 0.5698], ["O", "2i", 0.4478, 0.6, 0.1885]], "relaxed_in": "r²SCAN", "starting_structure": "a calculated one from the Materials Project"}, "ground_state": {"method": "r²SCAN", "program": "dft", "energy_above_hull_meV_per_atom": 5, "magnetic_order": "none"}, "notes_on_the_results": {"notes": ["The Born charges, as means over directions and each element's atoms, are 1.06 for Li, 2.38 for Ca, 3.17 for Si and −1.75 for O. A line's dipole needn't follow from the mean Born charges, since their principal values run from −2.92 to −1.05 for O."]}, "run_times": {"this_property": ["r²SCAN DFPT Γ-point phonons, permittivity and Born charges with their ground state (44 atoms, 18 k-points, further k-points of its own for the field's response): 2.6 min on 16 vCPUs (Intel Xeon)."]}}